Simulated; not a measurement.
{"formula": "TbAgTe2", "space_group": "P-42_1m", "property": "lattice thermal conductivity", "of": {"temperature_K": 600}, "method": {"name": "the phonons' Boltzmann equation with three-phonon, four-phonon and isotope scattering, and wave-like tunnelling between branches, on forces from r²SCAN+rVV10", "program": "Our DFT code, phono3py 4.13 and FourPhonon 1.3, with our own scripts for the force constants", "known_error": "In our tests near 300 K, some in PBEsol, crystals that were too anharmonic for this method or had imaginary modes came out at 0.3 to 4 times the measured value."}, "notes": ["The crystal is taken as perfectly ordered, and any mixing of its elements on one kind of site, as in a solid solution, would usually lower the conductivity, and greatly if their masses differ widely.", "Wavevectors q are in the reciprocal axes of the conventional cell.", "Our tests of these vibrations against measurement had no crystal with a partly filled 4f shell in the core.", "The values leave out spin–orbit coupling.", "The remaining notes are on the crystal's structure and ground state.", "Tb is calculated as trivalent, with its 4f electrons held in the core, so their moment and levels are left out. Its PAW file is pslibrary's, regenerated with an added f projector that was set by agreement with VASP.", "r²SCAN+rVV10 puts Cu's and Ag's filled d levels too high, so such a compound's gap is typically 0.6 to 1.1 eV too narrow, and can close.", "The ground state's values with spin–orbit coupling are our DFT code's without it, plus the changes that VASP finds in r²SCAN, since our DFT code can't add it with our PAW files that hold 4f electrons in the core."], "caution": "Some of these results are doubtful; see the notes after them.", "structure": {"cell": {"a": 7.106, "c": 4.643}, "sites": [["Ag", "2a", 0, 0, 0], ["Tb", "2c", 0, 0.5, 0.1949], ["Te", "4e", 0.2031, 0.7031, 0.7099]], "relaxed_in": "r²SCAN+rVV10", "starting_structure": "a calculated one from the Materials Project"}, "values": {"conductivity_W_per_m_K": null}, "ground_state": {"method": "r²SCAN+rVV10", "program": "our DFT code", "energy_above_hull_meV_per_atom": 0, "magnetic_order_without_4f_moments": "none"}, "notes_on_the_results": {"notes": ["The conductivity isn't settled, since in displacements as large as thermal motion's at 600 K the cubic forces are 32.2% of the harmonic ones, and we trust force constants of the lattice at rest only up to 30%. The fitted force constants give no imaginary phonon.", "Its phonons' widths are on average 12.2% of their frequencies, where we trust this perturbation theory only up to 8%. The solution itself came to 0.64 W/(m K), as a mean over directions. That and the figures below may be far off, and count as no values. In our tests, crystals that were too anharmonic mostly came out at 0.4 to 0.9 times their measured conductivities, but CuI at 4 times. The force constants were fitted to the forces in 140 randomly displaced supercells, with Born charges found by perturbation theory in our DFT code with r²SCAN.", "By direction, the solution came to 0.65 W/(m K) in the plane of a and b, and 0.62 along c.", "The heat capacity is 1.41 MJ/(m³ K). In displacements as large as classical thermal motion's, the cubic forces are 32% of the harmonic ones. The strongest bonds set that figure, which says little of a loosely held atom. Over all the modes, most of which carry little heat, the phonons' widths are on average 12.2% of their frequencies. Four-phonon collisions make 21% of the scattering of those that carry the heat.", "Half of the heat is carried by phonons below 23 cm⁻¹, and nine tenths below 83, in a spectrum that reaches 171. Half is carried by free paths of over 13 nm, in modes that hold 0.52% of the heat capacity. Half is carried by phonons that are faster than 1.5 km/s, and half by those that live longer than 7.5 ps. These medians follow whichever modes still carry the heat, so more scattering can raise them.", "By frequency, in steps of 20 cm⁻¹ from zero, the shares of the heat are 42, 32, 11, 5, 4, 1 and 2%, with 4% above 140. By branch, counted from the lowest at each wavevector, the first 6 carry 30, 20, 23, 2, 4 and 4%, and the other 18 together 17%.", "These are the 8 modes with the largest shares of the heat on this mesh of 1,215 wavevectors, each with its number of equivalent wavevectors, its frequency, speed and lifetime, and their joint share: branch 3 at q = (0, 0, 1/15), ×2, 14 cm⁻¹, 2.9 km/s, 74 ps, 6.9%; branch 3 at q = (1/9, 0, 0), ×4, 16 cm⁻¹, 2.9 km/s, 24 ps, 4.9%; branch 3 at q = (1/9, 0, 1/15), ×8, 23 cm⁻¹, 2.9 km/s, 13 ps, 4.6%; branch 1 at q = (1/9, 0, 0), ×4, 10 cm⁻¹, 1.8 km/s, 50 ps, 4.2%; branch 1 at q = (1/9, 0, 1/15), ×8, 9 cm⁻¹, 1.4 km/s, 46 ps, 3.4%; branch 2 at q = (0, 0, 1/15), ×2, 9 cm⁻¹, 1.9 km/s, 70 ps, 2.7%; branch 1 at q = (0, 0, 1/15), ×2, 9 cm⁻¹, 1.9 km/s, 70 ps, 2.7%; branch 2 at q = (1/9, 0, 1/15), ×8, 15 cm⁻¹, 1.9 km/s, 14 ps, 2.1%. The modes nearest Γ also stand for the longer waves that the mesh misses, so their shares, and those of the lowest frequencies, depend on the mesh. The four-phonon rates are sampled at random, so the lifetime and share of a mode that is scattered mostly that way can be far off.", "It would be 20% higher without four-phonon scattering, the same with one isotope of each element, and the same by relaxation times, which treat every collision as resisting the flow. Tunnelling between modes gives 30% of it, or 0.19 W/(m K), which is left out of the shares of the heat above. Our own correction for the longest sound waves, which phono3py's mesh samples poorly, gives 11% of the conductivity. In grains of 100 nm, whose walls scatter every phonon, it is 0.53 W/(m K), or 83% as much. That includes 0.19 W/(m K) of tunnelling, which was calculated again with the walls' scattering added to the modes' widths. Of the heat in those grains, tunnelling aside, half is carried below 28 cm⁻¹ and nine tenths below 91, and the lowest three branches carry 65%. With tunnelling, the conductivity within such a grain is 0.57 W/(m K) along a, 0.57 along b and 0.45 along c. Tunnelling isn't calculated again for the mean values without four-phonon scattering and with one isotope of each element, but is held at 0.19 W/(m K).", "By the fitted force constants, the lowest optical mode at Γ is 39 cm⁻¹, moving the atoms mostly perpendicular to c, with 42% of its kinetic energy on Ag, 30% on Tb and 29% on Te; and the lowest mode of the waves that double the cell, at A, is 27 cm⁻¹, with 48% of its kinetic energy on Te, 32% on Tb and 20% on Ag. Under 40 cm⁻¹ the fit can be off by tens of cm⁻¹, and can hide a weak instability. A mode can be low because its atoms are heavy, so these shares needn't show which atom is held most loosely.", "At 600 K its phonons are strongly damped. Heat then also shifts their frequencies, which is left out, and can change the value by a third or more. The 4f levels of Tb, which scatter phonons and hold heat in a real crystal, are left out.", "A separate calculation of its harmonic spectrum, by frozen waves, found no imaginary mode at its own wavevectors."]}, "run_times": {"this_property": ["Drawing of randomly displaced supercells: 1 s on 4 vCPUs (AMD EPYC).", "Our DFT code, r²SCAN+rVV10 single point, 126 runs: from 10 s (40 atoms, 4 k-points) to 35 s (40 atoms, 8 k-points) on 16 vCPUs (AMD EPYC), summing to 38 min.", "Our DFT code, r²SCAN+rVV10 single point, 18 runs (24 atoms): from 20 s to 38 s (both of those: 2×2×2 k-mesh) on 4 vCPUs (AMD EPYC), summing to 8.1 min.", "Our DFT code, r²SCAN DFPT permittivity and Born charges with their ground state (8 atoms, 90 k-points, 1,400-point k-mesh for the field's response in a reduced basis): 2.2 min on 16 vCPUs (AMD EPYC).", "phono3py and FourPhonon, phonon Boltzmann transport with three-phonon scattering and randomly sampled four-phonon processes, after a fit of force constants to given forces (8 atoms, 1,215 three-phonon q-points): 2.3 min on 16 vCPUs (AMD EPYC).", "Together these used 12 vCPU-hours."]}}